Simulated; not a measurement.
{"formula": "CeHg2Co3F12", "space_group": "C2/m", "property": "magnetic ground state among collinear orders", "method": {"name": "r²SCAN+U (U = 1 eV on Ce and 2.3 eV on Co)", "program": "dft", "known_error": "On oxides and halides with a U in our tests, it told rightly whether a magnet has a net moment or is an antiferromagnet in 158 of 184, missed measured ordered moments by 0.3 μB on average, and gave an order to 10 of 11 that really have none."}, "notes": ["The moments are spins alone, and a site's is that within a sphere whose radius is about 0.4 of its atom's shortest bond.", "A label such as Co1 counts that element's sites, in the structure's order.", "The values with spin–orbit coupling rest on a further run, with no atom moved and the spins started along c. All the others leave it out.", "In our tests on five chlorides and bromides, the gap in r²SCAN with a U was up to 1.5 eV too narrow. We have tested no fluoride, whose gap may be several eV too narrow.", "With a U, an order of the d orbitals can distort a crystal far more than it really does."], "caution": "Some of these results are doubtful; see the notes after them.", "values": {"magnetic_order": "ferrimagnetic", "kind_of_order_is_decided_in_this_method": false, "net_moment_μB_per_formula_unit": 3.0, "magnetisation_T": 0.1, "site_moments_μB": {"Co1": 2.66, "Co2": [2.64, -2.64], "F3": [0.05, -0.01]}, "with_spin_orbit": {"sizes_of_spin_moments_μB": {"Co": 2.64}, "net_spin_moment_μB_per_formula_unit": 3.0}, "without_it_on_the_same_k_points": {"sizes_of_spin_moments_μB": {"Co": 2.64}, "net_spin_moment_μB_per_formula_unit": 3.0}, "list_of_orders": [{"order": "the ground state's order (spins opposed in all of the Co2–Co2 pairs at 3.87 Å, half of the Co1–Co2 pairs at 3.88 Å, all of the Co2–Co2 pairs at 6.73 Å and all at 6.86 Å)", "energy_meV_per_magnetic_atom": -13.1}, {"order": "spins opposed in all of the Co2–Co2 pairs at 3.87 Å, half of the Co1–Co2 pairs at 3.88 Å, none of the Co2–Co2 pairs at 6.73 Å and all at 6.86 Å", "energy_meV_per_magnetic_atom": -12.9}, {"order": "spins opposed in all of the Co2–Co2 pairs at 3.87 Å, half of the Co1–Co2 pairs at 3.88 Å, all of the Co2–Co2 pairs at 6.73 Å and none at 6.86 Å", "energy_meV_per_magnetic_atom": -12.7}, {"order": "parallel spins", "energy_meV_per_magnetic_atom": 0}]}, "structure": {"cell": {"a": 13.444, "b": 7.726, "c": 8.018, "beta": 125.45}, "sites": [["Ce", "2a", 0, 0, 0], ["Hg", "4i", 0.3828, 0, 0.3624], ["Co", "2c", 0, 0, 0.5], ["Co", "4f", 0.25, 0.25, 0.5], ["F", "4i", 0.063, 0, 0.806], ["F", "4i", 0.3027, 0, 0.5571], ["F", "8j", 0.1159, 0.1898, 0.5321], ["F", "8j", 0.1489, 0.1821, 0.1929]], "relaxed_in": "r²SCAN+U (U = 1 eV on Ce and 2.3 eV on Co)", "starting_structure": "a calculated one from the Alexandria database"}, "ground_state": {"method": "r²SCAN+U", "program": "dft", "energy_above_hull_meV_per_atom": 159}, "notes_on_the_results": {"notes": ["By their coarse meshes of k-points, the list's energies can be several meV off.", "The crystal's relaxation moved far from the starting structure.", "The crystal's relaxation began in space group R-3m with 18 atoms in the primitive cell, and didn't keep that symmetry.", "The magnetic order is undecided, since the lowest states are too close to rank with confidence. One of them has opposed spins and no net moment, and the values are for another. Spins are opposed in all of the Co2–Co2 pairs at 3.86 Å and in half of the Co1–Co2 pairs at 3.88 Å. The pairs that F bridges at over 140° are Co–F–Co at 3.87 Å (145 to 147°), 2/3 opposed.", "This is the lowest state found from 11 collinear starts. The list's distances and energies, per Co, are from rougher runs with fewer k-points, on the structure relaxed from parallel spins. With the two compared states relaxed and with the full k-points, this state lies 13.4 meV per Co below parallel spins. The list leaves out further states, from −12.7 up.", "The electrons with a U may settle in several states, and this is the lowest that a search found in this cell. The orbitals with a U have less symmetry than the starting structure, and the atoms were free to follow."]}}